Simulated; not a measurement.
{"formula": "C9H6O4Zn", "space_group": "P2_1/c", "property": "orbital make-up of the electronic states", "method": {"name": "r²SCAN+rVV10, with Löwdin's projections of the states", "program": "our DFT code", "known_error": "In our tests on 61 crystals, our DFT code and VASP agreed within 0.05 eV on a centre and 1 point on a share nine times in ten, but another choice of orbitals often changes a share by 10 to 60% of itself, and typically moves a centre by 0.1 eV, or by 0.3 for an early metal's d and 0.7 for a metal's p."}, "notes": ["Our DFT code projects the states on free atoms' orbitals, made orthogonal by Löwdin's method, and our own script averages over energy, so counts and shares are approximate.", "A shell's centre is the mean energy of the middle 80% of its filled states, over all its element's atoms, and its marks are the means around their 10% and 90% points. Its count includes its share of the bonds, so a formally empty shell has one too.", "What a shell has below the lowest energy that is counted, as in the 2s bands of N, O and F, is left out, so its count can be short.", "In our tests against measurement (in arXiv:1505.05245 and arXiv:2007.11150), r²SCAN put the d states of Zn and Cd 1.6 to 3.2 eV too high.", "Energies are from the valence-band top, and states are counted down to −12 eV, or −17 for Zn 3d. A shell may have gaps between its marks, so its centre is a mean and needn't be a level. Weight in a distant band can pull a mark far out, and the centre too.", "The shares of the highest filled and the lowest empty state are means over any states that are degenerate with them. Those within 0.3 eV can differ, since a flatter band nearby can outweigh that state.", "The rest of the states lies in shells that aren't named, such as most elements' outer s, or in no orbital, as between the atoms. Most metals' empty p shells aren't projected on, so their neighbours' counts and shares take in part of that weight.", "The remaining notes are on the crystal's structure and ground state.", "The gap in r²SCAN+rVV10 is typically 20 to 30% too narrow, by our tests."], "caution": "The crystal's structure or ground state is in some doubt; see the notes after the results.", "values": {"filled_shells": {"Zn 3d": {"electrons_per_atom": 9.9, "centre_eV": -4.75, "lower_mark_eV": -6.6, "upper_mark_eV": -3.1}, "H 1s": {"electrons_per_atom": 0.7, "centre_eV": -4.96, "lower_mark_eV": -9.5, "upper_mark_eV": -2.8}, "C 2p": {"electrons_per_atom": 2.6, "centre_eV": -4.66, "lower_mark_eV": -9.2, "upper_mark_eV": -0.9}, "O 2p": {"electrons_per_atom": 4.8, "centre_eV": -3.7, "lower_mark_eV": -7.9, "upper_mark_eV": -1.0}}, "shares_within_0.3_eV_of_the_valence_band_top_percent": {"C 2p": 91, "H 1s": 5, "O 2p": 3, "the rest": 1}, "shares_within_0.3_eV_of_the_conduction_band_bottom_percent": {"C 2p": 78, "O 2p": 16, "the rest": 6}, "shares_of_the_highest_filled_state_percent": {"C 2p": 92, "H 1s": 5, "O 2p": 3, "the rest": 1}, "shares_of_the_lowest_empty_state_percent": {"C 2p": 79, "O 2p": 17, "the rest": 4}}, "structure": {"cell": {"a": 4.505, "b": 11.424, "c": 15.211, "beta": 93.11}, "sites": [["Zn", "4e", 0.1822, 0.1259, 0.0002], ["H", "4e", -0.1201, 0.5585, 0.0892], ["H", "4e", 0.066, 0.1329, 0.3099], ["H", "4e", 0.0906, 0.7098, 0.764], ["H", "4e", 0.1536, 0.6693, 0.1017], ["H", "4e", 0.2592, 0.0872, 0.5422], ["H", "4e", 0.3399, 0.576, 0.2958], ["C", "4e", 0.048, 0.5967, 0.1348], ["C", "4e", 0.2229, 0.5573, 0.6348], ["C", "4e", 0.2714, 0.6514, 0.7832], ["C", "4e", 0.3147, 0.7526, 0.4314], ["C", "4e", 0.2757, 0.5077, 0.1645], ["C", "4e", 0.3658, 0.5675, 0.7246], ["C", "4e", 0.4113, 0.659, 0.867], ["C", "4e", 0.3638, 0.0799, 0.6078], ["C", "4e", 0.4094, 0.5112, 0.2491], ["O", "4e", 0.0167, 0.1129, 0.8821], ["O", "4e", 0.0663, 0.7036, 0.4147], ["O", "4e", 0.3485, 0.0067, 0.0799], ["O", "4e", 0.4774, 0.7328, 0.5006]], "relaxed_in": "r²SCAN+rVV10", "starting_structure": "a measured one from the Crystallography Open Database"}, "ground_state": {"method": "r²SCAN+rVV10", "program": "our DFT code", "energy_above_hull_meV_per_atom": 159, "magnetic_order": "none"}, "notes_on_the_results": {"notes": ["The remaining notes are on the crystal's structure and ground state.", "Its volume ends 7% smaller than in the measured structure from which it began."]}, "run_times": {"this_property": ["Our DFT code, r²SCAN+rVV10 single point with density of states (80 atoms, 54 k-points, 260-point k-mesh for the density of states): 5.9 min on 16 vCPUs (AMD EPYC)."]}}